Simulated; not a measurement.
{"property": "capture of carriers at a defect's level", "host": "β-Ga₂O₃", "formula": "Ga2O3", "space_group": "C2/m", "defect": "C on a site of O next to a vacancy of O", "symbol": "C_O–v_O", "level": "(+1/0)", "lies_on": "site 1 of O's 3 kinds (3 Ga at a mean 1.91 Å in the crystal) and site 2 of O's 3 kinds (4 Ga at a mean 2.01 Å in the crystal)", "method": "Every value is calculated by DFT, and not measured, in our plane-wave PAW DFT code. Each is under its method's name: the screened hybrid HSE06; DD-r²SCAN, which is r²SCAN with a share of 1/ε∞ = 0.265 of unscreened exact exchange; the middle-range hybrid HISS; or plain r²SCAN, whose gap is too narrow. The cell has 170 sites, on r²SCAN's lattice, with one mean-value k-point and smooth cutoffs centred on 510 eV (HSE06 and HISS) and 540 eV (DD-r²SCAN and r²SCAN). Each charge's start came from a search of many sites, shapes and spins in r²SCAN and HSE06, on an earlier build. HSE06 relaxed those starts. To find two states that a downhill path joins, one charge's structure is then given the other charge and relaxed. Each method relaxed both states at those spins, and followed each along the line through the minima, with closed shells kept unpolarised. Lower electronic states were searched for at both minima's structures, and not at the other points. The points take a looser SCF tolerance than the default, which moved a test's energy by under 0.2 meV. Where the carrier leaves its orbital on the defect, the difference of the two curves is extended as a straight line. Levels have Kumagai and Oba's correction (Phys. Rev. B 89, 195205), and count from that method's own band edges. The ions beyond the cell are added, as a second vibration that a point charge displaces, to the relaxation energies, Huang–Rhys factors, light, barriers and cross-sections. Cross-sections follow Alkauskas, Yan and Van de Walle (Phys. Rev. B 90, 075202), on each method's anharmonic curves. All take HSE06's electron–phonon coupling with the bands within 26 meV of the edge, uncorrected for the cell's charge, and a point charge's Sommerfeld factor at HSE06's harmonic mean mass. That analysis is by our own code. There is no spin–orbit coupling, dispersion term, vibrational entropy or narrowing of the gap by vibrations.", "lab_check": {"result": "This kind missed most of the marks that were set before it was compared with measurements. Only its levels passed. The figures are HSE06's, mostly for Si, Ge and GaN, and no gate oxide or silicon nitride was checked.", "levels": "Passed in HSE06 and DD-r²SCAN, and missed in the other two. 55 of 57 were found, and missed by 0.13 eV on average (10% of the gap), and by up to 0.67. DD-r²SCAN's missed by 0.13, HISS's by 0.18 and r²SCAN's by 0.28. Differences within a host missed by 0.14 eV, which is 90% of their mean size, though those over 0.2 eV had the right sign in 93% of pairs. The only three in oxides (Ga₂O₃ and ZnO) were all about 0.4 eV too shallow (34 to 71% of their depth). HSE06's gaps of GaN and AlN are 8% too narrow, and the other hybrids' 5 to 16% too wide. Oxides' gaps may be further off.", "relaxation_energies": "Missed. 20 were too large by 0.17 eV on average (53% of the measured mean), as an offset and not a factor, and the other hybrids' were larger still. In GaN about 0.07 eV of that comes from how the measured ones are defined. Changes within a host were good to 28%, and those over 0.1 eV had the right sign in 96% of pairs. Ten phonon energies were 37% too low, largely as they leave out the ions beyond the cell.", "light": "Missed. All 16 energies were too low, by 0.45 eV on average (17%; DD-r²SCAN's missed by 12% and HISS's by 11%) and by up to 1.3 in ZnO, though changes over 0.2 eV within a host all had the right sign. Ten widths in GaN were within 11% on average, but their order was unreliable.", "cross_sections": "Missed badly. 30 of 44 got a value. The 16 that release under three times their relaxation energy were off by a median factor of 10, and by up to 10⁵. The other 14 were off by a median factor of about 6,000, and by up to 10¹⁰ or more, nearly all too low, as were all 7 at attractive centres.", "barriers": "Missed. The cross-sections' own had a value for only 11, which missed by 0.02 eV on average, or as much as their size. Of the 16 classical barriers on the curves, 8 were under 0.1 eV, and the rest were 0.12 to 2.3 eV. So a high barrier or a small cross-section here doesn't show that the real capture is slow."}, "known_error": "A random sample, of 69 levels of 25 defects, was repeated in HSE06 in a cell about twice as large, at one k-point. In gaps over 2 eV the levels moved by 0.3% of the gap on average, the relaxation energies by 1.5% of their mean and the barriers by 5% of theirs. In narrower gaps those were 1.3%, 7% and 27%, the last mostly in a few cases. Cross-sections typically moved under twofold, but at worst by over 10⁵ (in Ge). By the later, fuller set of those repeats, about one in nine distances between the minima, and one in seven Huang–Rhys factors, moved by 10% or more. Searching 26 crossings in all coordinates changed their barriers by about 20% of their mean, and lowered 5 by over 0.1 eV. In a small cell, VASP's HSE06 repeated 172 sums of the two relaxation energies to 0.3% of their mean in the wider gaps, and to 0.5% in the narrower. In one more it ended in another electronic state, and was 55% higher. A barrier that rests on an extended curve is rough. Searching 61 defects again, with three times the random moves, found a lower state at 7 of their 183 stable charges (4%).", "definitions": "Q is the mass-weighted distance along the straight line from the higher charge's minimum (x = 0) to the lower's (x = 1). A charge's relaxation energy is its energy at the other's structure above its own minimum. Its phonon energy is from the cell's curvature along Q about that minimum, and its Huang–Rhys factor counts the phonons in its relaxation. A barrier on the curves is the least classical energy at which the two states meet, with the carrier at its band's edge. Tunnelling or a crossing off the line can make a real activation energy far lower, and a repulsive centre's field adds to it. Marcus's is (released − λ)²/4λ, for the mean relaxation energy λ, where the two are within twofold. A capture is inverted if it releases more than the final charge's relaxation energy. Light's energies are vertical ones, between the level and that band's edge. They're given where they lie in the gap and both charges keep the carrier on the defect, and don't show that it glows. A width is at half height, for a Gaussian. It takes one vibration along the line for all those in the cell, and so is narrower than they would give wherever soft and stiff ones both take part. A cross-section is for direct capture by many phonons alone, into one final structure, and is the coefficient over √(3kT/m), with the density-of-states mass. It leaves out capture through excited or hydrogen-like states, other vibrations, Auger capture and light, so a real one can be far larger. The carrier is taken to be in its band, though many oxides trap holes by themselves. A host's atom between the sites, with an empty site beside it, has sometimes just swung aside by about 1 Å, with its bonds whole. A small v is a vacancy.", "notes_with_values_in_HSE06_unless_they_name_another_method": ["In this host HSE06 traps a hole with no defect, about 0.24 eV from its band's edge. So a defect binds one only by as much as its level is deeper than that.", "Some of these results are doubtful; see the notes after them."], "band_gap_eV": {"HSE06": 4.21, "DD-r²SCAN": 5.54, "HISS": 5.39, "r²SCAN": 3.02}, "level_above_valence_band_eV": {"HSE06": 3.74, "DD-r²SCAN": 4.7, "HISS": 4.68, "r²SCAN": 2.9}, "distance_between_the_minima_u½Å": {"HSE06": 3.79, "DD-r²SCAN": 3.37, "HISS": 3.24, "r²SCAN": 3.69}, "longest_move_of_an_atom_Å": {"HSE06": 0.43, "DD-r²SCAN": 0.39, "HISS": 0.37, "r²SCAN": 0.42}, "part_of_each_relaxation_energy_from_ions_beyond_the_cell_eV": 0.3, "states": [{"charge": 1, "net_spin_μB": 1, "structure_in_HSE06": "One Ga lies between the sites, with 4 O at 1.79 to 2.04 Å. One C lies on a 3-fold site of O, with 3 Ga at 1.91 to 1.94 Å. A 4-fold site of Ga is empty, 1.02 Å from the Ga and 4.08 Å from the C. A 4-fold site of O is empty, 2.87 Å from the Ga and 2.40 Å from the C. The two empty sites are 1.87 Å apart. Those two atoms are 4.96 Å apart.", "relaxation_energy_eV": {"HSE06": 1.52, "DD-r²SCAN": 1.47, "HISS": 1.46, "r²SCAN": 1.43}, "phonon_energy_meV": {"HSE06": 27, "DD-r²SCAN": 30, "HISS": 31, "r²SCAN": 27}, "Huang_Rhys_factor": {"HSE06": 49.0, "DD-r²SCAN": 43.0, "HISS": 41.0, "r²SCAN": 46.0}}, {"charge": 0, "net_spin_μB": 0, "structure_in_HSE06": "One C lies 0.39 Å from a 3-fold site of O, with 3 Ga at 1.93 to 1.94 Å. A 4-fold site of O is empty, 2.55 Å from the C. Of the host's other atoms, these have drawn together: Ga–Ga from 3.62 to 2.78 Å and O–Ga from 3.30 to 2.05 Å.", "relaxation_energy_eV": {"HSE06": 1.08, "DD-r²SCAN": 1.1, "HISS": 1.12, "r²SCAN": 0.92}, "phonon_energy_meV": {"HSE06": 24, "DD-r²SCAN": 26, "HISS": 27, "r²SCAN": 23}, "Huang_Rhys_factor": {"HSE06": 36.0, "DD-r²SCAN": 35.0, "HISS": 34.0, "r²SCAN": 31.0}}], "electron_capture": {"reaction": "C_O–v_O(+1) + e⁻ → C_O–v_O(0)", "centre": "attractive", "energy_released_eV": {"HSE06": 0.47, "DD-r²SCAN": 0.84, "HISS": 0.72, "r²SCAN": 0.12}, "barrier_on_the_curves_eV": {"DD-r²SCAN": 0.02, "HISS": 0.05}, "Marcus's_barrier_eV": {"HSE06": 0.13, "DD-r²SCAN": 0.04, "HISS": 0.06, "r²SCAN": 0.24}, "absorbed_light_that_frees_the_carrier_eV": {"HSE06": 1.99, "DD-r²SCAN": 2.31, "HISS": 2.17, "r²SCAN": 1.55}, "doubts_on_the_cross_section": "An attractive centre often captures much faster through its hydrogen-like states.", "direct_multiphonon_cross_section_at_300_K_cm²": {"HSE06": 1.1e-16, "DD-r²SCAN": 3.4e-15, "HISS": 1.2e-15, "r²SCAN": 7.8e-19}, "its_range_among_the_hybrids_in_decades": 1.5, "in_HSE06": {"coupling_eV_per_u½Å": 0.008, "coupling_taken_at": "C_O–v_O(0)", "Sommerfeld_factor_at_300_K": 7.7, "coefficient_at_300_K_cm³_per_s": 2.5e-09, "cross_section_cm²": {"150 K": 3.4e-17, "450 K": 1.9e-16}, "its_activation_energy_near_300_K_eV": 0.04}}, "hole_capture": {"reaction": "C_O–v_O(0) + h⁺ → C_O–v_O(+1)", "centre": "neutral", "energy_released_eV": {"HSE06": 3.74, "DD-r²SCAN": 4.7, "HISS": 4.68, "r²SCAN": 2.9}, "barrier_rests_on_an_extended_curve_in": "DD-r²SCAN and r²SCAN", "Marcus's_barrier_eV": {"HSE06": 1.14, "DD-r²SCAN": 2.26, "HISS": 2.23, "r²SCAN": 0.63}, "emitted_light_eV": {"HSE06": 2.22, "DD-r²SCAN": 3.23, "HISS": 3.22, "r²SCAN": 1.47}, "its_width_at_0_K_eV": {"HSE06": 0.58, "DD-r²SCAN": 0.59, "HISS": 0.59, "r²SCAN": 0.56}, "direct_multiphonon_cross_section_at_300_K_cm²": {"HSE06": 8e-24, "DD-r²SCAN": "under 1e-24", "HISS": "under 1e-24", "r²SCAN": 1.2e-19}, "in_HSE06": {"coupling_eV_per_u½Å": 0.017, "coupling_taken_at": "C_O–v_O(0)", "Sommerfeld_factor_at_300_K": 1.0, "coefficient_at_300_K_cm³_per_s": 4.8e-17, "cross_section_cm²": {"150 K": "under 1e-24", "450 K": 3.6e-22}, "its_activation_energy_near_300_K_eV": 0.23}}, "agreement_between_methods": {"the_level_lies": {"in the gap's upper half": "HSE06, DD-r²SCAN, HISS and r²SCAN"}, "the_lower_barrier_on_the_curves_is": {"the electron's": "HSE06, DD-r²SCAN, HISS and r²SCAN"}, "the_electron's_capture_is": {"not inverted": "HSE06, DD-r²SCAN, HISS and r²SCAN"}, "the_hole's_capture_is": {"inverted": "HSE06, DD-r²SCAN, HISS and r²SCAN"}, "range_of_λ_among_the_hybrids_as_percent_of_its_mean": 1}, "atoms_in_HSE06": {"orbital_that_takes_the_carrier": "By Löwdin's projections at x = 0.5 and one k-point, which can make like atoms differ, it has 65% on C1 (mostly p), and 2% on the half of the atoms that is furthest from the defect.", "bonds_and_near_distances_that_change_most_Å_from_+1_to_0": ["Ga2–Ga3 3.387 → 3.210", "Ga2–O7 1.986 → 2.082", "Ga3–O8 1.984 → 2.071", "O5–Ga8 2.024 → 1.941", "Ga9–O6 2.024 → 1.942", "Ga6–O9 1.836 → 1.909", "Ga7–O10 1.832 → 1.894", "Ga1–Ga5 4.476 → 4.435", "Ga2–Ga5 3.442 → 3.419"], "shortest_distances_between_a_vacancy's_neighbours_Å": ["Ga–Ga 3.39 → 3.21 (3.04 in the perfect crystal)", "Ga–Ga 3.44 → 3.42 (3.11 in the perfect crystal)", "Ga–Ga 3.45 → 3.43 (3.11 in the perfect crystal)", "Ga–Ga 4.43 → 4.45 (3.45 in the perfect crystal)", "Ga–Ga 4.44 → 4.45 (3.45 in the perfect crystal)", "Ga–Ga 4.48 → 4.44 (3.28 in the perfect crystal)"], "columns": "atom | place at x = 0, in Å from the defect's middle | move to x = 1, in Å | moments at x = 0 and 1, in μB | Bader charges likewise", "nearest_atoms": ["Ga1 | -1.43 0.00 1.64 | 0.01 -0.01 -0.01 | 0.00 0.00 | 1.95 1.95", "C1 | 1.22 0.00 -2.56 | 0.43 0.01 -0.03 | 0.68 0.00 | -1.27 -1.55", "O1 | -0.20 0.00 2.94 | 0.00 0.00 0.00 | 0.00 0.00 | -1.31 -1.31", "O2 | -1.55 1.55 0.73 | 0.01 -0.01 -0.01 | 0.00 0.00 | -1.33 -1.33", "O3 | -1.55 -1.54 0.73 | 0.00 -0.01 -0.01 | 0.00 0.00 | -1.33 -1.33", "Ga2 | 0.93 -1.69 -1.72 | 0.05 0.09 -0.04 | 0.04 0.00 | 1.80 1.71", "Ga3 | 0.91 1.69 -1.72 | 0.05 -0.09 -0.04 | 0.04 0.00 | 1.80 1.71", "Ga4 | 0.83 0.00 -4.46 | 0.06 0.01 0.08 | 0.06 0.00 | 1.78 1.69", "O4 | -3.47 0.00 1.69 | 0.01 -0.01 -0.02 | 0.00 0.00 | -1.35 -1.35", "Ga5 | 2.91 0.00 0.53 | -0.01 0.00 0.05 | 0.00 0.00 | 2.01 2.01", "O5 | 2.88 1.49 -0.82 | 0.03 0.04 0.12 | 0.02 0.00 | -1.34 -1.34", "O6 | 2.90 -1.50 -0.82 | 0.02 -0.04 0.12 | 0.01 0.00 | -1.35 -1.34", "O7 | 0.80 -3.00 -0.22 | 0.00 -0.01 -0.01 | 0.00 0.00 | -1.34 -1.34", "O8 | 0.79 3.00 -0.23 | 0.00 0.00 -0.01 | 0.00 0.00 | -1.34 -1.34", "Ga6 | 4.17 1.51 -2.17 | -0.17 -0.09 -0.04 | 0.01 0.00 | 1.97 1.95", "Ga7 | 4.19 -1.52 -2.18 | -0.16 0.07 -0.03 | 0.01 0.00 | 1.97 1.96", "Ga8 | 2.68 3.01 0.50 | -0.01 0.00 0.03 | 0.00 0.00 | 2.05 2.05", "Ga9 | 2.70 -3.02 0.50 | -0.01 0.00 0.03 | 0.00 0.00 | 2.05 2.05", "O9 | 5.14 3.05 -1.91 | -0.06 -0.07 -0.02 | 0.00 0.00 | -1.34 -1.34", "O10 | 5.17 -3.05 -1.91 | -0.06 0.06 -0.01 | 0.00 0.00 | -1.34 -1.34"]}, "curves_in_HSE06": {"columns": "x | Q in u½Å | the cell's energy in eV above its own minimum, of C_O–v_O(+1) | of C_O–v_O(0). Brackets mark a point that the curve leaves out, as one charge's electrons are changing their state there or before it, and a dash one that wasn't obtained.", "points": ["-1.37 | -5.18 | 2.614 | (3.978)", "-1.02 | -3.86 | 1.412 | (2.797)", "-0.68 | -2.58 | 0.610 | (1.939)", "-0.34 | -1.27 | 0.146 | 1.288", "0.00 | 0.00 | 0.000 | 0.781", "0.25 | 0.95 | 0.078 | 0.466", "0.50 | 1.90 | 0.309 | 0.219", "0.75 | 2.84 | 0.691 | 0.058", "1.00 | 3.79 | 1.224 | 0.000", "1.39 | 5.29 | 2.369 | 0.168", "1.73 | 6.57 | 3.623 | 0.634", "2.05 | 7.79 | (4.777) | 1.440", "2.36 | 8.95 | – | 2.654"]}, "host_crystal": {"primitive_cell_Å": ["0.0000 3.0398 0.0000", "-1.3888 0.0000 5.6410", "6.1283 -1.5199 0.0022"], "supercell_matrix": [[-2, -2, -1], [-4, 1, 0], [1, -1, -2]], "nearest_image_Å": 12.6, "means_over_directions_in_r²SCAN": {"optical_permittivity": 3.78, "static_permittivity": 11.0, "mean_longitudinal_optical_phonon_meV": 80}, "masses_of_one_band_and_valley_in_HSE06": {"electron": {"density_of_states": 0.27, "harmonic_mean": 0.27}, "hole": {"density_of_states": 3.7, "harmonic_mean": 3.6}}}, "notes_on_the_results": {"notes_with_values_in_HSE06_unless_they_name_another_method": ["C_O–v_O(+1) is never the lowest charge (a negative U), by at least 0.18 eV: +2 and 0 are equal at 2.80 eV from the valence band's edge, though their lowest states and its own aren't all on one kind of site.", "This C_O–v_O(0) lies 1.12 eV above the lowest that was found at that charge, and so is metastable. The level between the two charges' lowest states is at 2.62 eV from the valence band's edge.", "At the other charge's structure C_O–v_O(0) has a lower electronic state than the one whose values are given: by 0.10 eV in r²SCAN (net spin 0 μB)."]}, "run_times": ["HSE06 relaxation and search for lower electronic states in our DFT code, 4 runs (169 atoms): 22 to 27 s each on one H100.", "HSE06 in our DFT code: both charges' relaxations, the points of both curves, and the searches for lower electronic states (169 atoms): 215 s on one H100.", "HSE06 relaxation of the perfect supercell, and band edges in the primitive cell, in our DFT code (170 atoms): 19 s on one H200.", "HSE06 electron–phonon couplings with the band edges in our DFT code (169 atoms): 78 s on one H100.", "DD-r²SCAN in our DFT code: both charges' relaxations, the points of both curves, and the searches for lower electronic states (169 atoms): 265 s on one H100.", "DD-r²SCAN relaxation of the perfect supercell, and band edges in the primitive cell, in our DFT code (170 atoms): 17 s on one H200.", "HISS in our DFT code: both charges' relaxations, the points of both curves, and the searches for lower electronic states (169 atoms): 274 s on one H100.", "HISS relaxation of the perfect supercell, and band edges in the primitive cell, in our DFT code (170 atoms): 51 s on one H200.", "r²SCAN in our DFT code: both charges' relaxations, the points of both curves, and the searches for lower electronic states (169 atoms): 1,010 s on 32 vCPUs (AMD EPYC 9755).", "r²SCAN relaxation of the perfect supercell, and band edges in the primitive cell, in our DFT code (170 atoms): 20 s on 32 vCPUs (AMD EPYC)."]}